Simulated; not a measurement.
{"formula": "ScZrTe2", "space_group": "P4mm", "property": "relaxed structure and formation energy", "method": {"name": "r²SCAN+rVV10", "program": "dft", "known_error": "On layered crystals in our tests, it missed measured formation enthalpies by 0.08 eV per atom and volumes by 1.9% on average. Its competing phases and elements may have used any of our builds. Put on one zero, their energies agreed within 0.13 meV per atom in nine of ten, but about one magnetic run in fifty ended in another state."}, "notes": ["A learned potential took the relaxation's first steps, and DFT finished it. No distortion of lower symmetry was looked for, except any that an order of spins or orbitals brings, so the crystal may be unstable against one.", "The values with spin–orbit coupling rest on a further run, with no atom moved. All the others leave it out.", "The hull is built from a list of measured and predicted phases of these elements, in the same method. Most of those were relaxed by a learned potential and then loosely by DFT, which in a few left the potential's cell as it was.", "In our tests the cohesive energies of 22 transition metals missed by 0.4 eV per atom on average, and a compound carries its elements' errors in proportion.", "The states at the Fermi level are averaged over about 0.1 eV.", "A label such as Te1 counts that element's sites, in the structure's order.", "The formation energy is relative to hcp Sc (ferromagnetic in r²SCAN+rVV10, unlike the real metal; the moments lower that metal by about 40 meV per Sc atom), ω-Zr (lower in r²SCAN+rVV10 than its usual form) and trigonal Te.", "Our list of phases has no other structure of this formula, so none was compared."], "values": {"formation_energy_eV_per_atom": -1.161, "energy_above_hull_meV_per_atom": 73, "cohesive_energy_eV_per_atom": 4.96, "band_gap_eV": 0.0, "states_at_fermi_level_per_eV_per_atom": 0.19, "unenhanced_sommerfeld_coefficient_mJ_per_K2_per_mol_of_atoms": 0.46, "density_g_per_cm3": 6.27, "volume_Å3_per_atom": 25.91, "magnetic_order": "none", "formation_energy_with_spin_orbit_eV_per_atom": -1.154, "band_gap_with_spin_orbit_eV": 0.0, "states_at_fermi_level_with_spin_orbit_per_eV_per_atom": 0.19, "dimensions_of_bonding": 2, "is_polar": true, "nearest_neighbours_Å": {"Sc–Te": 2.91, "Zr–Te": 2.93}, "neighbours": {"Sc": "5 Te (4 at 2.91 and 1 at 3.03 Å) and 4 Zr at 3.30 Å", "Zr": "5 Te (4 at 2.93 and 1 at 2.97 Å) and 4 Sc at 3.30 Å", "Te1": "4 Zr at 2.93 Å and 1 Sc at 3.03 Å", "Te2": "4 Sc at 2.91 Å and 1 Zr at 2.97 Å"}, "shortest_distances_of_other_pairs_Å": {"Sc–Sc": 3.82, "Zr–Zr": 3.82}, "lowest_mixture_of_other_formulas": [{"formula": "Sc5Te6", "space_group": "P-3m1", "share_of_atoms": 0.55, "formation_energy_eV_per_atom": -1.443, "structure_is_by_analogy": true}, {"formula": "Zr5Te4", "space_group": "I4/m", "share_of_atoms": 0.45, "formation_energy_eV_per_atom": -0.98, "structure_is_from": "the Materials Project"}], "energy_above_that_mixture_meV_per_atom": 73}, "structure": {"cell": {"a": 3.824, "c": 7.089}, "sites": [["Sc", "1a", 0, 0, 0], ["Zr", "1b", 0.5, 0.5, 0.2676], ["Te", "1a", 0, 0, 0.4269], ["Te", "1b", 0.5, 0.5, 0.8485]], "relaxed_in": "r²SCAN+rVV10", "before_relaxation": {"source": "a calculated one from the Alexandria database", "space_group": "P4mm", "cell": {"a": 3.834, "c": 7.281}, "sites": [["Sc", "1a", 0, 0, 0], ["Zr", "1b", 0.5, 0.5, 0.2579], ["Te", "1a", 0, 0, 0.4177], ["Te", "1b", 0.5, 0.5, 0.848]]}}, "notes_on_the_results": {"notes": ["Through its 5 Te, Sc shares edges with 4 Sc and 4 Zr, and corners with 4 Sc (Sc–Te–Sc 137°). Through its 5 Te, Zr shares edges with 4 Sc and 4 Zr, and corners with 4 Zr (Zr–Te–Zr 135°).", "The strongest bonds, judged by their lengths, form layers, and the shortest contact between those is Te–Te at 4.03 Å.", "No lower state came from starting with parallel or opposed spins."]}, "run_times": {"relaxation_and_ground_state": ["The learned potential PET-MAD, first guess at the structure, which DFT may not use (4 atoms): 10 s on 4 vCPUs (AMD EPYC).", "r²SCAN+rVV10 single point, 12 runs: from 6 s (4 atoms, 294 k-points, light settings) to 24 s (8 atoms, 192 k-points, spin-polarised, light settings) on 4 vCPUs (AMD EPYC), summing to 2.2 min.", "r²SCAN+rVV10 relaxation (4 atoms, 384 k-points, 7 steps): 19 s on 4 vCPUs (AMD EPYC).", "r²SCAN+rVV10 relaxation (4 atoms, 2,016 k-points, 5 steps): 16 s on 16 vCPUs (AMD EPYC).", "r²SCAN+rVV10 single point with band energies (4 atoms, 400 k-points, bands at 205 k-points): 12 s on 4 vCPUs (AMD EPYC).", "r²SCAN+rVV10 single point with density of states (4 atoms, 1,600 k-points): 19 s on 4 vCPUs (AMD EPYC).", "r²SCAN+rVV10+SOC single point with density of states (4 atoms, 1,600 k-points): 26 s on 16 vCPUs (AMD EPYC).", "Together these used 24 vCPU-minutes."]}}